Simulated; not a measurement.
{"formula": "NiV2Se4", "space_group": "C2/m", "property": "phonon-limited electrical resistivity", "method": {"name": "An attempt at harmonic phonons and their coupling to each spin's electrons by linear response in PBEsol, without spin–orbit coupling", "program": "dft", "known_error": "It leaves out magnons and disorder of the spins, and in our tests it gave 0.24 to 0.79 times the measured resistivities of seven magnets that are ordered at 300 K, and Fe's current a polarisation of 21%, against 77% measured in a film (arXiv:2412.20531)."}, "notes": ["It's in PBEsol since we don't run r²SCAN's linear response on magnets.", "The remaining notes are on the crystal's structure and ground state.", "r²SCAN can give a metal moments that are too large, or that the real one lacks, and can choose the wrong order."], "caution": "The crystal's structure or ground state is in some doubt; see the notes after the results.", "values": {"resistivity_300K_microohm_cm": null}, "structure": {"cell": {"a": 13.004, "b": 3.636, "c": 6.201, "beta": 116.37}, "sites": [["Ni", "2a", 0, 0, 0], ["V", "4i", 0.2586, 0, 0.2992], ["Se", "4i", 0.112, 0, 0.4473], ["Se", "4i", 0.3646, 0, 0.021]], "relaxed_in": "r²SCAN", "starting_structure": "a measured one from the Crystallography Open Database"}, "ground_state": {"method": "r²SCAN", "program": "dft", "energy_above_hull_meV_per_atom": 15, "magnetic_order": "antiferromagnetic"}, "notes_on_the_results": {"notes": ["No value is given. PBEsol loses its moments, so the response would be of another state than the ground state's. Either state may be the real one.", "The remaining notes are on the crystal's structure and ground state.", "Its volume ends 8% larger than in the measured structure from which it began, which is beyond the usual error.", "Learned potentials relaxed some other structures of this formula and put them higher, and DFT didn't calculate them, so one may still be lower.", "In its magnetic order, a distortion shifts atoms by up to 0.02 Å, which is averaged out in the structure that is given.", "The ground state's bands, in r²SCAN, touch or overlap only slightly, and that functional can close a real gap."]}, "run_times": {"this_property": ["PBEsol single point (14 atoms, 32 k-points, spin-polarised): 15 s on 4 vCPUs (AMD EPYC).", "PBEsol single point, 2 runs (14 atoms, 396 k-points): 15 s and 31 s (spin-polarised) on 16 vCPUs.", "PBEsol relaxation, 2 runs (14 atoms): 14 s (180 k-points, 5 steps) and 53 s (144 k-points, spin-polarised, 12 steps) on 16 vCPUs (AMD EPYC).", "Together these used 31 vCPU-minutes."]}}